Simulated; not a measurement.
{"formula": "CuScAs2O7", "space_group": "C2", "property": "Bader charges", "method": {"name": "r²SCAN, with Bader's analysis of the density", "program": "our DFT code", "known_error": "In our tests on over 100 crystals, our DFT code's and VASP's mean charges of an element differed by 0.01 e in the median, and by about 0.3 e at most, in perchlorates, where our DFT code's match a calculation with all the electrons."}, "notes": ["A Bader charge is not an oxidation state: in a salt it's usually smaller, and in an alloy it also counts how the atoms share the space.", "Our own script averages the atoms' charges, and gives any maximum of the density on a bond between two like atoms of a non-metal or metalloid to those atoms.", "The remaining notes are on the crystal's structure and ground state.", "r²SCAN binds monovalent Cu in oxides too weakly against divalent Cu and the metal, by about 0.1 eV for each Cu atom in our test against measurement. So it makes Cu₂O unstable against CuO and Cu, though the real one is stable.", "r²SCAN puts Cu's and Ag's filled d levels too high, so such a compound's gap is typically 0.8 to 1.5 eV too narrow, and can close."], "structure": {"cell": {"a": 6.86, "b": 8.476, "c": 4.922, "beta": 103.93}, "sites": [["Cu", "2a", 0, 0, 0], ["Sc", "2a", 0, 0.6251, 0], ["As", "4c", 0.2104, 0.2865, 0.4104], ["O", "2b", 0, 0.2044, 0.5], ["O", "4c", 0.1155, 0.8075, 0.2853], ["O", "4c", 0.1559, 0.4624, 0.2656], ["O", "4c", 0.246, 0.1485, 0.1795]], "relaxed_in": "r²SCAN", "starting_structure": "a calculated one from the Open Quantum Materials Database"}, "values": {"mean_charges_e": {"Cu": 0.83, "Sc": 2.18, "As": 2.85, "O": -1.25}, "mean_basin_volumes_Å3": {"Cu": 13.2, "Sc": 8.3, "As": 7.6, "O": 14.6}}, "ground_state": {"method": "r²SCAN", "program": "our DFT code", "energy_above_hull_meV_per_atom": 60, "magnetic_order": "none"}, "run_times": {"this_property": ["Our DFT code, r²SCAN single point with Bader charges (11 atoms, 288 k-points): 37 s on 4 vCPUs (AMD EPYC)."]}}